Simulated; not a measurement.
{"formula": "BaBiO3", "space_group": "P2_1/c", "property": "Seebeck coefficient against doping and temperature", "of": {"carriers": "electrons"}, "method": {"name": "Boltzmann equation at a constant relaxation time, on HSE06's bands with spin–orbit coupling, as our own script fitted them to its levels and r²SCAN's", "program": "The DFT code and BoltzTraP2 26.3.1", "known_error": "In our tests on 16 doped crystals with gaps under 1 eV in r²SCAN, it missed 66 measured coefficients by 20 μV/K in the median, and nine in ten by under 70. Our checks add no k-points between the lines that a note describes, so a value can occasionally be off by several times what they show, above all where many bands cross near an edge, as in a supercell."}, "notes": ["The undoped values hang on the gap, and the coefficient above all on the assumption that electrons and holes have the same relaxation time. At 300 K they hold only for a perfect crystal, since a real one's defects can outnumber so few carriers.", "Each mass is that of one parabolic band with as many electrons and the same conductivity or Seebeck coefficient. Those are of the electrons alone, and count the undoped crystal's own among them.", "The values without an axis are for grains of all orientations side by side. In so low a symmetry the axes are the conductivity's principal ones, which are found anew at each doping and temperature.", "While one sign of carrier conducts, the coefficient depends on how the relaxation time changes with energy, and not on its length. The second set of values has scattering in proportion to the density of states, which in doped crystals missed measurements by more, nearly always falling short, and sometimes had the wrong sign.", "Doping only moves the Fermi level in the static crystal's bands, which is crude at 10²¹ per cm³. Phonon drag and polarons are left out, and whether the crystal can be so doped or so heated isn't calculated."], "caution": "Some of these results are doubtful; see the notes after them.", "structure": {"cell": {"a": 6.2, "b": 6.154, "c": 10.645, "beta": 125.31}, "sites": [["Ba", "4e", 0.243, 0.0103, 0.7491], ["Bi", "2a", 0, 0, 0], ["Bi", "2d", 0.5, 0, 0.5], ["O", "4e", 0.1871, 0.2455, 0.461], ["O", "4e", 0.2127, 0.7295, 0.4616], ["O", "4e", 0.3103, 0.0071, 0.2395]], "relaxed_in": "r²SCAN", "starting_structure": "a measured one from the Crystallography Open Database"}, "values": {"net_doping_per_cm3": [1e+18, 1e+19, 1e+20, 1e+21], "seebeck_coefficient_microvolt_per_K": {"300 K": [-336, -169, -73, null], "600 K": [-439, -281, -136, null], "900 K": [-178, -317, -186, null]}, "seebeck_coefficient_with_scattering_by_density_of_states_microvolt_per_K": {"300 K": [-258, -90, -25, null], "600 K": [-362, -183, -62, null], "900 K": [-311, -242, -99, null]}, "seebeck_coefficient_by_axis_microvolt_per_K": {"best conducting": {"300 K": [-326, -160, -69, null], "600 K": [-431, -272, -128, null], "900 K": [-187, -310, -177, null]}, "second": {"300 K": [-348, -179, -74, null], "600 K": [-457, -287, -137, null], "900 K": [-106, -329, -186, null]}, "third": {"300 K": [-342, -174, -79, null], "600 K": [-432, -291, -146, null], "900 K": [-242, -316, -197, null]}}, "conductivity_over_relaxation_time_1e18_per_ohm_m_s": {"300 K": [0.12, 1.1, 10, null], "600 K": [0.11, 1.0, 9.8, null], "900 K": [0.44, 1.1, 9.4, null]}, "conductivity_over_relaxation_time_by_axis_1e18_per_ohm_m_s": {"best conducting": {"300 K": [0.17, 1.5, 13, null], "600 K": [0.15, 1.4, 12, null], "900 K": [0.55, 1.4, 11, null]}, "second": {"300 K": [0.096, 0.95, 9.2, null], "600 K": [0.099, 0.94, 9.0, null], "900 K": [0.41, 0.99, 8.7, null]}, "third": {"300 K": [0.086, 0.84, 8.1, null], "600 K": [0.089, 0.82, 8.2, null], "900 K": [0.37, 0.92, 8.2, null]}}, "undoped_seebeck_coefficient_microvolt_per_K": {"300 K": -354, "600 K": -162, "900 K": -115}, "undoped_seebeck_coefficient_with_scattering_by_density_of_states_microvolt_per_K": {"300 K": -949, "600 K": -468, "900 K": -315}, "undoped_seebeck_coefficient_by_axis_microvolt_per_K": {"best conducting": {"300 K": -402, "600 K": -182, "900 K": -129}, "second": {"300 K": -2, "600 K": -10, "900 K": -31}, "third": {"300 K": -740, "600 K": -314, "900 K": -191}}, "undoped_conductivity_over_relaxation_time_1e18_per_ohm_m_s": {"300 K": 4e-05, "600 K": 0.033, "900 K": 0.41}, "undoped_conductivity_over_relaxation_time_by_axis_1e18_per_ohm_m_s": {"best conducting": {"300 K": 5.5e-05, "600 K": 0.043, "900 K": 0.5}, "second": {"300 K": 3.7e-05, "600 K": 0.031, "900 K": 0.39}, "third": {"300 K": 2.7e-05, "600 K": 0.026, "900 K": 0.34}}, "undoped_carriers_of_each_sign_per_cm3": {"300 K": 240000000000000.0, "600 K": 2.2e+17, "900 K": 2.8e+18}, "fermi_level_above_the_conduction_band_bottom_eV": {"300 K": [-0.03, 0.05, 0.2, null], "600 K": [-0.13, 0.0, 0.18, null], "900 K": [-0.17, -0.07, 0.14, null]}, "conductivity_mass_in_electron_masses": {"300 K": [0.24, 0.26, 0.28, null], "600 K": [0.27, 0.27, 0.29, null], "900 K": [0.28, 0.29, 0.3, null]}, "seebeck_mass_in_electron_masses": {"300 K": [0.29, 0.34, 0.54, null], "600 K": [0.42, 0.44, 0.57, null], "900 K": [0.52, 0.53, 0.61, null]}, "highest_power_factor_over_relaxation_time_1e10_W_per_m_K2_s": {"300 K": 6.0, "600 K": 21, "900 K": 40}, "doping_at_that_power_factor_per_cm3": {"300 K": 2e+20, "600 K": 3e+20, "900 K": 4e+20}, "seebeck_coefficient_at_that_power_factor_microvolt_per_K": {"300 K": -55, "600 K": -91, "900 K": -113}, "with_a_coefficient_of_at_least_100_microvolt_per_K": {"highest_power_factor_over_relaxation_time_1e10_W_per_m_K2_s": {"300 K": 4.3, "600 K": 20}, "doping_at_that_power_factor_per_cm3": {"300 K": 4e+19, "600 K": 2e+20}, "seebeck_coefficient_at_that_power_factor_microvolt_per_K": {"300 K": -101, "600 K": -100}}, "gap_of_these_bands_eV": 0.6}, "ground_state": {"method": "r²SCAN", "program": "dft", "energy_above_hull_meV_per_atom": 0, "magnetic_order": "none"}, "notes_on_the_results": {"notes": ["The bands are r²SCAN's, corrected by a fit to HSE06's own levels at 48 k-points. Near the edges the fit misses a point that is left out of it by about 3 meV, on average.", "The bands have a gap of 0.60 eV, against a gap of 0.23 eV in r²SCAN with spin–orbit coupling. HSE06 was made self-consistent on a thin k-mesh, which can widen a narrow gap by about 0.05 eV.", "Within 0.3 eV of their bottom, the conduction bands have minima at the zone-boundary point k = (0.5, 0, 0) (one valley), at the zone-boundary point k = (0.5, 0, 0) (one valley, 0.06 eV higher), at the zone-boundary point k = (0, 0.5, 0.5) (one valley, 0.19 eV higher) and at the zone-boundary point k = (0, 0.5, 0.5) (one valley, 0.23 eV higher). Here k is in the reciprocal axes of the conventional cell. Valleys with a barrier of under 15 meV between them count as one. Where two bands cross, the interpolation can make the crossing look like a valley.", "The sums count the calculated bands' states within 1.2 eV of the band edges, with BoltzTraP2's limit on the Fermi function's argument (fd._FD_XMAX) set to 60. For the second set, our script finds the mean squared velocity at each energy in bins of 0.005 meV, on up to eight randomly shifted k-meshes.", "BoltzTraP2 interpolated the bands from 2,117 k-points that symmetry leaves distinct, and misses further points near the edges by about 2 meV. The crystal's lattice planes lie up to 8.7 Å apart, so each k-point near a band edge was put on a line of 12 across the zone, at right angles to those planes. As a check, the sums were repeated with lines of half as many, and with a Fourier series that is smoother from one line to the next, each time with other random shifts. That changes the given tables of Seebeck coefficients and conductivities by 2% or less, with a coefficient's size taken as at least 86 μV/K and at most 500.", "The undoped crystal's own electrons and holes change the coefficient by 10 μV/K or more up to 10¹⁸ per cm³ at 600 K and up to 10¹⁹ at 900 K, and the second set's often at heavier doping and lower temperature too. Those values hang on the gap, and on giving electrons and holes the same relaxation time.", "A null Seebeck coefficient at one doping is where the Fermi level would lie over 0.5 eV beyond the gap, which wasn't calculated.", "The highest power factor is sought among the dopings of 10¹⁷ to 10²¹ per cm³ that give the coefficient the carriers' own sign, and leave the Fermi level within 0.5 eV of the gap. At 300 and 600 K its coefficient is under 100 μV/K in size, so the carriers' own conduction of heat would leave a poor thermoelectric.", "The remaining notes are on the crystal's structure and ground state.", "In r²SCAN, a gap as narrow as this crystal's is often half the real one, or less."]}, "run_times": {"this_property": ["r²SCAN+SOC single point with band energies, 28 runs (20 atoms, 60 k-points): from 15 s (bands at 10 k-points) to 3.5 min (bands at 92 k-points) on 16 vCPUs, summing to 49 min.", "Gaussian-process model of a hybrid's correction to the bands, 4 runs: 2 s each on 4 vCPUs (AMD EPYC), summing to 8 s.", "HSE06+SOC single point with band energies, 4 runs (20 atoms, 12 k-points, light settings): from 75 s (bands at 9 k-points) to 2.0 min (bands at 12 k-points) on 32 vCPUs (AMD EPYC), summing to 6.6 min.", "BoltzTraP2, band interpolation and Boltzmann transport, 3 runs (20 atoms, 4 bands): from 24 s to 49 s (both of those: 2,117 irreducible k-points) on 4 vCPUs (AMD EPYC), summing to 1.9 min.", "BoltzTraP2, band interpolation and search for valleys (20 atoms, 4 bands, 743 irreducible k-points): 15 s on 4 vCPUs (AMD EPYC).", "Together these used 17 vCPU-hours."]}}